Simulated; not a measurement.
{"formula": "BaAu3Zn2", "space_group": "Cmcm", "property": "electric field gradients and quadrupole couplings", "method": {"name": "r²SCAN", "program": "dft", "known_error": "These runs use's own PAW data, which differ from the ground state's."}, "notes": ["The gradients are for atoms at rest. Vzz is the tensor's principal value of largest size. A coupling is the size of eQVzz/h, for the isotope's tabulated quadrupole moment Q (Stone, IAEA, INDC(NDS)-0833, 2021). A site's number counts its element's sites in the structure's order.", "Spin–orbit coupling is left out, which can move the gradients at and beside Au. In our tests it moved some heavy elements' by next to nothing, and Bi's in Bi₂Se₃ by over half."], "caution": "Some of these results are doubtful; see the notes after them.", "structure": {"cell": {"a": 10.968, "b": 8.642, "c": 5.489}, "sites": [["Ba", "4c", 0, 0.178, 0.25], ["Au", "4c", 0, 0.5724, 0.25], ["Au", "8g", 0.1918, 0.7842, 0.25], ["Zn", "8e", 0.2972, 0, 0]], "relaxed_in": "r²SCAN", "starting_structure": "a calculated one from the Open Quantum Materials Database"}, "values": {"sites": {"Ba": {"Vzz_1e21_V_per_m2": 6.76, "asymmetry": 0.36, "isotope": "137Ba", "quadrupole_coupling_size_MHz": 38.5, "highest_NQR_line_MHz": 19.7}, "Au1": {"Vzz_1e21_V_per_m2": -17.1, "asymmetry": 0.62, "Vzz_axis": "along a", "isotope": "197Au", "quadrupole_coupling_size_MHz": 226, "highest_NQR_line_MHz": 120}, "Au2": {"Vzz_1e21_V_per_m2": -22.5, "asymmetry": 0.98, "isotope": "197Au", "quadrupole_coupling_size_MHz": 298, "highest_NQR_line_MHz": 171}, "Zn": {"Vzz_1e21_V_per_m2": -2.03, "asymmetry": 0.14, "isotope": "67Zn", "quadrupole_coupling_size_MHz": 6.0, "highest_NQR_line_MHz": 1.79}}}, "ground_state": {"method": "r²SCAN", "program": "dft", "energy_above_hull_meV_per_atom": 0, "magnetic_order": "none"}, "notes_on_the_results": {"notes": ["By Löwdin's projections in the DFT code, Au1's d orbitals hold 9.75 electrons, and dxy + dx²−y² − (dxz + dyz)/2 − dz² is +0.02, with z along the axis of Vzz; Au2's d orbitals hold 9.76 electrons, and dxy + dx²−y² − (dxz + dyz)/2 − dz² is +0.03, with z along the axis of Vzz. These counts move charge from anions to cations, so they compare only between sites with like neighbours, and to about 0.03 electron. A positive imbalance makes Vzz more positive, but uneven p orbitals, which aren't counted, often outweigh it.", "The gradient at Au1 and Au2 is less sure than the known error says. Those of linear gold(I) were 11 to 38% too small, and those of square-planar gold(III) up to 1.9 mm/s off, most of all where the measured one is near zero.", "At Ba and Zn, a coarser mesh of k-points may change the gradient by up to a quarter, or by 0.04 × 10²¹ V/m² where it is small.", "Where the asymmetry is near 1, Vzz's sign and axis say little."]}, "run_times": {"this_property": ["r²SCAN single point with electric field gradients (12 atoms, 720 k-points): 2.6 min on 4 vCPUs (Intel Xeon).", "r²SCAN single point with electric field gradients on a coarser k-mesh as a check (12 atoms, 360 k-points): 63 s on 4 vCPUs (Intel Xeon).", "r²SCAN single point (12 atoms, 360 k-points): 17 s on 16 vCPUs (AMD EPYC).", "Together these used 19 vCPU-minutes."]}}